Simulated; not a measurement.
{"formula": "InAl2N3", "space_group": "Cc", "property": "relaxed structure and formation energy", "method": {"name": "r²SCAN", "program": "dft", "known_error": "On compounds other than oxides and halides in our tests, it missed measured formation enthalpies by 0.06 eV per atom and volumes by 1.6% on average. Its competing phases and elements may have used any of our builds. Put on one zero, their energies agreed within 0.13 meV per atom in nine of ten, but about one magnetic run in fifty ended in another state."}, "notes": ["A learned potential took the relaxation's first steps, and DFT finished it. No distortion of lower symmetry was looked for, except any that an order of spins or orbitals brings, so the crystal may be unstable against one.", "The hull is built from a list of measured and predicted phases of these elements, in the same method. Most of those were relaxed by a learned potential and then loosely by DFT, which in a few left the potential's cell as it was.", "A label such as Al1 counts that element's sites, in the structure's order.", "The formation energy is relative to tetragonal In, fcc Al and N₂ molecules.", "The gap in r²SCAN is typically 20 to 30% too narrow, by our tests."], "values": {"formation_energy_eV_per_atom": -1.071, "energy_above_hull_meV_per_atom": 50, "cohesive_energy_eV_per_atom": 5.06, "band_gap_eV": 2.49, "gap_is_direct": false, "least_direct_gap_eV": 2.53, "density_g_per_cm3": 4.9, "volume_Å3_per_atom": 11.91, "magnetic_order": "none", "dimensions_of_bonding": 3, "is_polar": true, "nearest_neighbours_Å": {"Al–N": 1.87, "In–N": 2.13}, "neighbours": {"In": "4 N (1 at 2.13, 2 at 2.15 and 1 at 2.16 Å) [InN₄ tetrahedron, angles 104 to 114°]", "Al1": "4 N (1 at 1.87 and 3 at 1.91 Å) [AlN₄ tetrahedron, angles 102 to 114°]", "Al2": "4 N (1 at 1.87, 1 at 1.90 and 2 at 1.93 Å) [AlN₄ tetrahedron, angles 107 to 116°]", "N1": "2 Al at 1.87 Å (120° apart) and 2 In at 2.13 and 2.15 Å", "N2": "3 Al (1 at 1.91 and 2 at 1.93 Å) and 1 In at 2.16 Å", "N3": "3 Al (1 at 1.90 and 2 at 1.91 Å) and 1 In at 2.15 Å"}, "shortest_distances_of_other_pairs_Å": {"In–Al": 3.18, "Al–Al": 3.18, "In–In": 3.26}, "lowest_mixture_of_other_formulas": [{"formula": "AlN", "space_group": "P6_3mc", "share_of_atoms": 0.667, "formation_energy_eV_per_atom": -1.631, "structure_is_from": "the Materials Project"}, {"formula": "InN", "space_group": "P6_3mc", "share_of_atoms": 0.333, "formation_energy_eV_per_atom": -0.1, "structure_is_from": "the Materials Project"}], "energy_above_that_mixture_meV_per_atom": 50}, "structure": {"cell": {"a": 5.59, "b": 9.73, "c": 5.554, "beta": 108.9}, "sites": [["In", "4a", 0, 0.0875, 0], ["Al", "4a", 0.0003, 0.4175, 0.9971], ["Al", "4a", 0.4979, 0.2444, 0.9965], ["N", "4a", 0.3524, 0.3987, 0.0962], ["N", "4a", 0.3589, 0.2309, 0.6312], ["N", "4a", 0.407, 0.0811, 0.1343]], "relaxed_in": "r²SCAN", "before_relaxation": {"source": "a calculated one from the Alexandria database", "space_group": "Cc", "cell": {"a": 5.637, "b": 9.806, "c": 5.601, "beta": 109}, "sites": [["In", "4a", 0, 0.0877, 0], ["Al", "4a", 0.0002, 0.4175, 0.9975], ["Al", "4a", 0.4982, 0.2444, 0.9968], ["N", "4a", 0.3521, 0.3985, 0.0956], ["N", "4a", 0.3589, 0.2306, 0.6317], ["N", "4a", 0.4078, 0.0811, 0.1348]]}}, "notes_on_the_results": {"notes": ["Through its 4 N, In shares corners with 2 In (In–N–In 99°) and 10 Al. Through its 4 N, each Al shares corners with 5 In and 7 Al (Al–N–Al 113 to 120°).", "Another structure of this formula, one from the Materials Project in space group Cmc2_1, lies 42 meV per atom below the crystal. That structure has a formation energy of −1.113 eV per atom and 11.9 Å³ per atom, and is listed with 12 atoms in its primitive cell. On its own mesh of k-points, that structure's gap is 2.8 eV in r²SCAN.", "No moments survive from a start with parallel spins.", "The band gap is indirect, from the zone-boundary point k = (0, 1, 0) to Γ. The least direct gap lies at Γ. Here k is in the reciprocal axes of the conventional cell."]}, "run_times": {"relaxation_and_ground_state": ["The learned potential PET-MAD, first guess at the structure, which DFT may not use (12 atoms): 9 s on 4 vCPUs (AMD EPYC).", "r²SCAN single point, 2 runs (12 atoms): 14 s (4×4×4 k-mesh, spin-polarised) and 18 s (288 k-points) on 4 vCPUs (AMD EPYC).", "r²SCAN relaxation (12 atoms, 4×4×4 k-mesh, 5 steps): 13 s on 4 vCPUs (AMD EPYC).", "r²SCAN single point with band energies (12 atoms, 4×4×4 k-mesh, bands at 145 k-points): 9 s on 16 vCPUs (AMD EPYC).", "r²SCAN single point with band energies (12 atoms, 4×4×4 k-mesh, bands at 11 k-points): 8 s on 4 vCPUs (AMD EPYC).", "Together these used 6.5 vCPU-minutes."]}}